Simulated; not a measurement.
{"formula": "Sr3Pt4Sb4", "space_group": "Immm", "property": "plasma frequency and Fermi velocity", "method": {"name": "r²SCAN+rVV10", "program": "The DFT code and BoltzTraP2 26.3.1", "known_error": "In our tests on 28 metals, its plasma frequencies missed the measured ones by 13% in the median and were mostly too high, most of all in the magnets Fe and FeSn, at 1.7 and 2.6 times the measured."}, "notes": ["BoltzTraP2 interpolated the bands from 963 irreducible k-points. The sums over the Fermi surface are at 300 K, without spin–orbit coupling. The plasma frequency is Drude's, unscreened. All electrons are taken to have one mean free path λ, which isn't calculated. Correlations that make electrons heavier are left out."], "values": {"plasma_frequency_eV": 3.27, "rms_fermi_velocity_1e5_m_per_s": 5.95, "resistivity_times_mean_free_path_1e-16_ohm_m2": 29.7, "lowest_plasma_frequency_eV": 2.26, "highest_plasma_frequency_eV": 4.06, "resistivity_times_mean_free_path_along_best_axis_1e-16_ohm_m2": 21.6, "resistivity_times_mean_free_path_along_worst_axis_1e-16_ohm_m2": 58.8}, "structure": {"cell": {"a": 4.667, "b": 4.672, "c": 25.662}, "sites": [["Sr", "2a", 0, 0, 0], ["Sr", "4j", 0.5, 0, 0.3566], ["Pt", "4i", 0, 0, 0.4475], ["Pt", "4j", 0.5, 0, 0.1989], ["Sb", "4i", 0, 0, 0.25], ["Sb", "4j", 0.5, 0, 0.0957]], "relaxed_in": "r²SCAN+rVV10", "starting_structure": "a calculated one from the Alexandria database"}, "ground_state": {"method": "r²SCAN+rVV10", "program": "dft", "energy_above_hull_meV_per_atom": 67, "magnetic_order": "none"}, "notes_on_the_results": {"notes": ["The plasma frequency is 4.06 eV along b, 3.22 along a and 2.26 along c, with a root mean square of 3.27. On their own k-mesh, these sums have 0.29 states per eV and atom at the Fermi level.", "The resistivity times λ is 21.6 × 10⁻¹⁶ Ω m² along b, 26.4 along a and 58.8 along c, with a harmonic mean of 29.7."]}, "run_times": {"this_property": ["r²SCAN+rVV10 single point with band energies, 7 runs (11 atoms, 200 k-points): from 16 s (bands at 57 k-points) to 66 s (bands at 963 k-points) on 16 vCPUs (Intel Xeon), summing to 4.1 min.", "BoltzTraP2, band interpolation and Boltzmann transport, 4 runs (11 atoms, 6 bands): from 3 s (57 irreducible k-points) to 8 s (963 irreducible k-points) on 4 vCPUs (Intel Xeon), summing to 20 s.", "Together these used 67 vCPU-minutes."]}}